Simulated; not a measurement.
{"formula": "Pd5Pt4Au", "space_group": "P4/mmm", "property": "orbital make-up of the electronic states", "method": {"name": "r²SCAN, with Löwdin's projections of the states", "program": "our DFT code", "known_error": "In our tests on 61 crystals, our DFT code and VASP agreed within 0.05 eV on a centre and 1 point on a share nine times in ten, but another choice of orbitals often changes a share by 10 to 60% of itself, and typically moves a centre by 0.1 eV, or by 0.3 for an early metal's d and 0.7 for a metal's p."}, "notes": ["Our DFT code projects the states on free atoms' orbitals, made orthogonal by Löwdin's method, and our own script averages over energy, so counts and shares are approximate.", "A shell's centre is the mean energy of the middle 80% of its filled states, over all its element's atoms, and its marks are the means around their 10% and 90% points. Its count includes its share of the bonds, so a formally empty shell has one too.", "Energies are from the Fermi level, and states are counted down to −12 eV. A shell may have gaps between its marks, so its centre is a mean and needn't be a level. Weight in a distant band can pull a mark far out, and the centre too.", "Densities of states are of both spins, and are converged to about 5%, except beside narrow peaks and in dips. Those at the Fermi level are averaged over about 0.1 eV, so beside a steep edge they take in its tail.", "The rest of the states lies in shells that aren't named, such as most elements' outer s, or in no orbital, as between the atoms. Most metals' empty p shells aren't projected on, so their neighbours' counts and shares take in part of that weight.", "These states are calculated without spin–orbit coupling, which would split Au 5d and Pt 5d."], "caution": "The crystal's structure or ground state is in some doubt; see the notes after the results.", "values": {"filled_shells": {"Pd 4d": {"electrons_per_atom": 9.3, "centre_eV": -2.67, "lower_mark_eV": -5.2, "upper_mark_eV": -0.5}, "Pt 5d": {"electrons_per_atom": 8.9, "centre_eV": -3.1, "lower_mark_eV": -5.5, "upper_mark_eV": -0.5}, "Au 5d": {"electrons_per_atom": 9.7, "centre_eV": -4.08, "lower_mark_eV": -5.9, "upper_mark_eV": -1.5}}, "states_at_the_fermi_level_per_eV_per_atom": 1.36, "mean_states_per_eV_per_atom_in_ranges_from_the_fermi_level": {"−1.5 to 0 eV": 1.54, "−0.3 to 0 eV": 1.63, "0 to 0.3 eV": 1.04, "0 to 1.5 eV": 0.48}, "shares_at_the_fermi_level_percent": {"Pd 4d": 48, "Pt 5d": 44, "Au 5d": 2, "the rest": 6}, "states_at_the_fermi_level_per_eV_per_atom_of_its_element": {"Pd 4d": 1.32, "Pt 5d": 1.51, "Au 5d": 0.2}}, "structure": {"cell": {"a": 2.782, "c": 19.759}, "sites": [["Pd", "1a", 0, 0, 0], ["Pd", "2g", 0, 0, 0.1977], ["Pd", "2g", 0, 0, 0.3953], ["Pt", "2h", 0.5, 0.5, 0.0991], ["Pt", "2h", 0.5, 0.5, 0.2962], ["Au", "1d", 0.5, 0.5, 0.5]], "relaxed_in": "r²SCAN", "starting_structure": "a calculated one from the Alexandria database"}, "ground_state": {"method": "r²SCAN", "program": "our DFT code", "energy_above_hull_meV_per_atom": 15, "magnetic_order": "ferromagnetic", "kind_of_order_is_decided_in_this_method": false}, "notes_on_the_results": {"notes": ["Within 1.5 eV of the Fermi level the density of states, per eV and atom and averaged over about 0.1 eV, is highest (1.78) at −0.30 eV. Within 1.5 eV of the Fermi level it is lowest (0.25) at the upper end of that range.", "The remaining notes are on the crystal's structure and ground state.", "The magnetic order is undecided, since the lowest states are too close to rank with confidence. DFT often gives a metal weak moments that the real one lacks, so this one's may not be real.", "The moments vanish in a run with spin–orbit coupling, so the magnetic order that is given may exist only without it."]}, "run_times": {"this_property": ["Our DFT code, r²SCAN single point with density of states, 2 runs (10 atoms, 2,304-point k-mesh for the density of states, spin-polarised): 67 s (507 k-points) and 75 s (1,083 k-points) on 16 vCPUs (AMD EPYC)."]}}